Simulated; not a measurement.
{"formula": "Ce4Tm11S22", "space_group": "C2/m", "property": "magnetic ground state among collinear orders", "method": {"name": "r²SCAN", "program": "our DFT code", "known_error": "On compounds of Ce, Yb and the actinides in our tests, it told rightly whether a magnet has a net moment or is an antiferromagnet in 29 of 41, and gave moments to 30 of 43 that have no magnetic order. Its competing phases and elements may have used any of our builds. Put on one zero, their energies agreed within 0.13 meV per atom in nine of ten, but about one magnetic run in fifty ended in another state."}, "notes": ["The moments are spins alone, and a site's is that within a sphere whose radius is about 0.4 of its atom's shortest bond.", "A label such as Ce1 counts that element's sites, in the structure's order.", "Tm is calculated as trivalent, with its 4f electrons held in the core, so their moment and levels are left out. Its PAW file is pslibrary's, regenerated with an added f projector that was set by agreement with VASP.", "r²SCAN leaves the 4f electron of trivalent Ce at the Fermi level, which can make an insulator a metal. A partly filled 4f shell has several states in r²SCAN, and a calculation can end in one that is up to 0.1 eV per atom above the lowest.", "r²SCAN can give a metal moments that are too large, or that the real one lacks, and can choose the wrong order.", "The moment on Ce is the spin alone, without the orbital moment, which opposes the spin and is usually larger."], "caution": "Some of these results are doubtful; see the notes after them.", "structure": {"cell": {"a": 38.855, "b": 3.922, "c": 11.272, "beta": 91.44}, "sites": [["Ce", "4i", 0.1048, 0, 0.0123], ["Ce", "4i", 0.3671, 0, 0.3492], ["Tm", "2a", 0, 0, 0], ["Tm", "4i", 0.0699, 0, 0.3608], ["Tm", "4i", 0.2027, 0, 0.9416], ["Tm", "4i", 0.2637, 0, 0.3525], ["Tm", "4i", 0.3421, 0, 0.6994], ["Tm", "4i", 0.4619, 0, 0.2698], ["S", "4i", 0.008, 0, 0.2403], ["S", "4i", 0.0872, 0, 0.753], ["S", "4i", 0.1351, 0, 0.4504], ["S", "4i", 0.1691, 0, 0.1514], ["S", "4i", 0.1897, 0, 0.6907], ["S", "4i", 0.255, 0, 0.1197], ["S", "4i", 0.2802, 0, 0.5901], ["S", "4i", 0.3497, 0, 0.092], ["S", "4i", 0.407, 0, 0.7862], ["S", "4i", 0.4442, 0, 0.4927], ["S", "4i", 0.4537, 0, 0.0307]], "relaxed_in": "r²SCAN", "starting_structure": "a calculated one from the Materials Project"}, "values": {"magnetic_order_without_the_4f_moments_of_Tm": "antiferromagnetic", "kind_of_order_is_decided_in_this_method": false, "net_moment_without_the_4f_moments_of_Tm_μB_per_formula_unit": 0.0, "site_moments_without_the_4f_moments_of_Tm_μB": {"Ce1": [1.01, -1.01], "Ce2": [1.02, -1.02]}, "list_of_orders_from_another_structure_or_filling": [{"order": "spins opposed in all of the Ce1–Ce1 pairs at 3.92 Å, half of the Ce1–Ce2 pairs at 4.68 Å, half at 7.51 Å and all of the Ce1–Ce1 pairs at 8.12 Å", "energy_meV_per_magnetic_atom": -105}, {"order": "spins opposed in all of the Ce1–Ce1 pairs at 3.92 Å, half of the Ce1–Ce2 pairs at 4.68 Å, half at 7.51 Å and none of the Ce1–Ce1 pairs at 8.12 Å", "energy_meV_per_magnetic_atom": -105}, {"order": "spins opposed in none of the Ce1–Ce1 pairs at 3.92 Å, half of the Ce1–Ce2 pairs at 4.68 Å, half at 7.51 Å and none of the Ce1–Ce1 pairs at 8.12 Å", "energy_meV_per_magnetic_atom": -57}, {"order": "the ground state's order (spins opposed in none of the Ce1–Ce1 pairs at 3.92 Å, all of the Ce1–Ce2 pairs at 4.68 Å, all at 7.51 Å and all of the Ce1–Ce1 pairs at 8.12 Å)", "energy_meV_per_magnetic_atom": -13.3}, {"order": "parallel spins", "energy_meV_per_magnetic_atom": 0}]}, "ground_state": {"method": "r²SCAN", "program": "our DFT code", "energy_above_hull_meV_per_atom": 0}, "notes_on_the_results": {"notes": ["By their coarse meshes of k-points, the list's energies can be several meV off.", "The magnetic order is undecided, since the lowest states are too close to rank with confidence. One of them has a net moment of 2.1 μB per formula unit, and the values are for another. Spins are parallel out to 3.92 Å, and opposed in all of the Ce1–Ce2 pairs at 4.67 Å. The spins form alternating (100) layers, 1.1 to 9.1 Å apart.", "This is the lowest state found from 21 collinear starts. The list's distances and energies, per Ce, are from rougher runs with fewer k-points, on the structure to which parallel spins first relaxed. With the two compared states relaxed and with the full k-points, this state lies 2.2 meV per Ce below parallel spins. The order that is lowest in the list ends 4.6 meV per Ce above this one. The list leaves out further states, from −57 up.", "Parallel spins gain 109 meV per Ce by a distortion that changes the crystal's symmetry, to which an opposed order led, and the comparison allows for that. Much of that gain may come from another filling of the f orbitals, and not from the atoms' moves.", "The list is from before parallel spins gained 109 meV per Ce, so its differences hold much of that gain, and aren't couplings of the spins.", "The ground state's Fermi level lies about 0.8 eV above a gap of about 0.9 eV, with 5 electrons between them for every 37 atoms."]}}